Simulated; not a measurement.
{"formula": "V3Mn2Ru", "space_group": "P4/mmm", "property": "surface energy and work function", "of": {"face": "(1 0 0)", "terminations": ["Mn2Ru, with 3 V at 1.49 Å beneath it as cut", "3 V, with Mn2Ru at 1.49 Å beneath it as cut"]}, "method": {"name": "r²SCAN on a slab", "program": "dft", "known_error": "In our r²SCAN tests on four faces of Fe and Ni, work functions were 0.25 to 1.0 eV too low, and Fe's mean surface energy matched measurement; other magnets' are untested."}, "notes": ["The slab was started in the crystal's magnetic order, and no other was tried at the face.", "The surface stress is rough: in our test on one face of a metal, it went from 0.8 to 1.9 N/m with the mesh and the thickness.", "The moments are sizes, for each element's outermost atoms, however deep those lie. Each is within a sphere whose radius is about 0.4 of its atom's shortest bond, so a change in that bond at the face changes the value by that alone.", "The slab's two sides differ, so its energy and stress are their means, and any pair of numbers is in the order of the terminations.", "The slab is bare and stoichiometric. A learned potential (PET-OMat) chose its cut and starting positions, from which r²SCAN relaxed it, with its middle held. A reconstruction may have been missed, and no other thickness was tried.", "The remaining notes are on the crystal's structure and ground state.", "r²SCAN can give a metal moments that are too large, or that the real one lacks, and can choose the wrong order.", "r²SCAN's large moments on V made several metals' volumes over 5% too large in our tests."], "structure": {"cell": {"a": 2.988, "c": 8.986}, "sites": [["V", "1a", 0, 0, 0], ["V", "2g", 0, 0, 0.3306], ["Mn", "2h", 0.5, 0.5, 0.1642], ["Ru", "1d", 0.5, 0.5, 0.5]], "relaxed_in": "r²SCAN", "starting_structure": "a calculated one from the Open Quantum Materials Database", "slab": {"atoms": 24, "thickness_A": 12.0, "surface_cell": {"a": 2.99, "b": 8.99, "gamma": 90.0}}}, "values": {"mean_surface_energy_J_per_m2": 2.45, "work_function_eV": [3.9, 3.46], "mean_tensile_surface_stress_averaged_over_directions_N_per_m": 1.7, "outer_atoms_move_out_from_slab_middle_A": [{"Mn": 0.06, "Ru": -0.18}, {"V": -0.05}], "moment_within_spheres_of_topmost_atoms_μB": [{"Mn": 3.78, "Ru": 0.65, "V": {"least": 1.38, "greatest": 2.11}}, {"Mn": 2.69, "Ru": 0.65, "V": 2.28}], "their_moment_within_spheres_in_the_crystal_μB": [{"Mn": 2.79, "Ru": 0.52, "V": {"least": 1.57, "greatest": 1.97}}, {"Mn": 2.79, "Ru": 0.52, "V": {"least": 1.57, "greatest": 1.97}}]}, "ground_state": {"method": "r²SCAN", "program": "dft", "energy_above_hull_meV_per_atom": 17, "magnetic_order": "ferrimagnetic"}, "notes_on_the_results": {"notes": ["The cut breaks 29.8 V–Mn (2.58 to 2.59 Å), 14.9 V–Ru (2.60 Å), 11.2 V–V (2.99 Å), 7.4 Mn–Mn (2.99 Å) and 3.7 Ru–Ru (2.99 Å) bonds per nm², for the two new faces together.", "Another cut of this face gives 2.52 J/m²."]}, "run_times": {"this_property": ["The learned potential PET-OMat, first guess at the structure, which DFT may not use (6 atoms): 12 s on 4 vCPUs (Intel Xeon).", "The learned potential PET-OMat, screening and relaxations of candidate slabs, 3 runs (at most 96 atoms): from 27 s (1 face) to 3.9 min (14 faces) on 16 vCPUs (AMD EPYC), summing to 5.4 min.", "r²SCAN relaxation in a fixed cell, 4 runs (spin-polarised, cell with vacuum): from 50 s (12 atoms, 169 k-points, 5 steps) to 5.5 min (48 atoms, 39 k-points, 6 steps) on 16 vCPUs, summing to 9.8 min.", "r²SCAN relaxation in a fixed cell (24 atoms, 81 k-points, spin-polarised, cell with vacuum, 4 steps): 4 s on one H100 GPU.", "r²SCAN single point, 4 runs (spin-polarised): from 2.1 min (24 atoms, 169 k-points, cell with vacuum) to 4.7 min (6 atoms, 2,945 k-points) on 4 vCPUs, summing to 14 min.", "r²SCAN single point, 6 runs (spin-polarised): from 21 s (6 atoms, 2,888 k-points) to 2.6 min (24 atoms, 133 k-points, cell with vacuum) on 16 vCPUs, summing to 6.9 min.", "Together these used 6.8 vCPU-hours and 4 s of an H100.", "These runs were for 5 cuts of its faces together."]}}